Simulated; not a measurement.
{"material": "amorphous SiO₂/largely crystalline HfO₂ with an oxide layer of 75% Ca and 25% V", "family": "dipole layers between amorphous silica and largely crystalline hafnia", "design": {"dopant": "Ca", "codopant": "V", "share": 25}, "added_cations_1e14_per_cm2": {"Ca": 5.44, "V": 1.81}, "method": "Learned potentials made this structure. NEP89 quenched the two films, and PET-MAD relaxed them, and then, with every mass set to 25 u, melted the middle of the stack at 5000 K, held it at 3200 K for 4.5 ps, cooled it to 1400 K in 9 ps and then to 100 K, and relaxed it. r²SCAN at 500 eV (PAW, Γ point, dipole correction) then relaxed it for up to 12 steps, towards 0.12 eV/Å. Atoms tagged 0 stayed where the potentials put them, and those tagged 2 moved as one body. The undoped stacks' and crystalline oxides' values were calculated beforehand in the DFT code, with the same PAW files. A threshold shift is the vacuum step of a blank, which is the same stack with a layer of HfO₂, less this stack's.", "check_against_measurements": "This method missed its check: for six elements, differences between mean shifts were 0.32 V off, where 0.25 was allowed and predicting no change gives 0.44. That supports a large change's direction, and not its size. The other quantities are unchecked. No measured shift was compared for Ca. No measured shift was compared for V.", "limits": "There is no silicon channel, gate metal or fixed charge, and the layer was put at the interface by hand. The potentials have no explicit long-range electrostatics. PET-MAD's energies favour large dipoles more than r²SCAN's do, so it probably exaggerates differences between layers. The slab's free faces can set its gap. The melt's height is fixed by an assumed volume for each oxide, which the added thickness mostly repeats.", "note": "This is one small glass. Its step scatters from glass to glass by 0.6 to 1.2 V, depending on the layer, so only the mean of many is a prediction. A state's shares are as the DFT code divides it among the atoms, and another division would give other shares.", "zero_of_the_shifts": "The blank only adds HfO₂ to HfO₂, which should shift nothing, yet its vacuum step lies 0.26 ± 0.05 V from that of the stack with no layer, for an unknown cause. So the zero of these shifts is unsure by about that much, and those from the blank were mostly more negative than the measured ones.", "threshold_shift_of_all_cells_V": {"mean": -0.585, "standard_error": 0.078, "cells": 127, "mean_from_the_stack_with_no_layer": -0.326}, "r2SCAN": {"vacuum_step_hafnia_less_silica_eV": -1.735, "slab_gap_eV": 1.848, "highest_filled_state_shares": {"O": 0.94, "Si": 0.05, "Hf": 0.0, "V": 0.0, "Ca": 0.01}, "lowest_empty_state_shares": {"O": 0.3, "Si": 0.01, "Hf": 0.02, "V": 0.68, "Ca": 0.01}, "threshold_shift_V": 0.459, "largest_force_left_eV_per_angstrom": 0.066, "dopants": {"Ca": {"effective_coordination_number": 4.83, "oxygen_bond_angstrom": 2.33, "share_of_its_oxygens_on_Si": 0.42, "share_of_its_oxygens_on_Hf": 0.54}, "V": {"effective_coordination_number": 3.77, "oxygen_bond_angstrom": 1.702, "share_of_its_oxygens_on_Si": 0.38, "share_of_its_oxygens_on_Hf": 0.5}}, "Si_O_Si_bridges": 42, "oxygens_on_one_Si": 12, "O_O_bonds": 0}, "structure_from_the_learned_potentials": {"cell_angstrom": [10.5, 10.5, 29.0], "elements": "O O O O O O Si O Si Si Si O O O O O Si Si Si O O O O O O Si Si Si O O O Si O O O O Si O O O O Si O O O O Si Si O O Si Si O O Si O O O O O Si Si Si Si O O O Si O O O Si O O Hf O O Hf Hf Hf O O O Hf O O O O Hf O O O Hf O O Hf O O O O Hf O Hf O O Hf O O O O O O Hf Hf Hf O Hf Hf O O O Hf Hf O Hf O O O Hf O Hf O O O O O O O O Hf Hf O O Hf O V Ca O V O Ca O Ca Ca Ca O O O O Ca O O O", "tags": "0100011001001011101011011001110111101000011011110111000011000001101010102222111211211221221221212221112212222111221111111222111212112121212222111111111111111111111", "positions_angstrom": [[2.609, 7.785, 8.274], [7.199, 4.692, 11.724], [5.663, 5.964, 8.491], [4.306, 8.141, 6.326], [8.296, 1.01, 6.163], [5.1, 7.613, 14.411], [9.296, 2.293, 11.087], [8.242, 5.737, 7.486], [5.286, 4.387, 8.425], [1.204, 5.836, 13.243], [10.488, 8.053, 6.44], [6.395, 3.799, 7.416], [3.083, 2.382, 11.846], [2.153, 3.563, 5.706], [5.536, 3.638, 9.831], [1.319, 9.814, 9.289], [2.76, 4.029, 11.56], [8.825, 5.439, 6.0], [1.266, 8.232, 9.047], [3.838, 4.085, 7.763], [4.908, 0.773, 10.477], [2.283, 9.586, 11.878], [0.274, 1.742, 5.996], [7.768, 2.333, 10.59], [5.708, 7.737, 11.427], [6.728, 1.001, 6.493], [0.624, 3.317, 6.24], [5.042, 6.679, 15.697], [7.725, 7.111, 9.717], [10.066, 0.859, 10.778], [6.477, 1.127, 8.121], [5.853, 0.117, 9.306], [10.116, 6.28, 13.039], [6.966, 9.673, 10.084], [5.728, 2.553, 12.199], [6.797, 8.0, 7.51], [0.987, 3.358, 9.324], [1.538, 8.068, 5.922], [9.853, 0.628, 8.19], [2.889, 5.972, 6.251], [6.051, 10.086, 6.069], [1.319, 8.34, 11.919], [1.486, 1.818, 9.261], [4.785, 4.361, 5.346], [4.291, 0.492, 13.148], [2.161, 4.194, 10.035], [4.53, 1.525, 11.899], [0.422, 0.621, 9.394], [9.567, 6.902, 5.702], [10.157, 3.41, 10.278], [7.098, 8.172, 10.781], [9.333, 7.711, 13.057], [9.976, 4.324, 5.67], [4.895, 9.647, 8.391], [7.15, 6.618, 8.303], [6.222, 2.207, 5.509], [0.96, 7.624, 10.506], [2.091, 7.126, 12.702], [7.487, 4.775, 5.237], [0.604, 3.731, 7.794], [3.409, 4.463, 6.229], [5.507, 8.925, 7.072], [6.265, 3.812, 5.795], [6.596, 3.4, 11.076], [3.956, 4.966, 11.898], [0.049, 7.833, 8.092], [9.33, 2.441, 12.73], [2.859, 7.511, 6.691], [8.654, 7.852, 14.552], [9.984, 9.557, 6.091], [8.193, 8.069, 12.005], [9.77, 0.587, 6.584], [8.916, 3.699, 21.749], [1.923, 8.95, 21.756], [7.166, 10.364, 22.234], [3.666, 1.304, 23.763], [0.34, 4.89, 20.015], [5.288, 9.448, 19.378], [3.601, 6.498, 18.742], [5.418, 2.451, 23.337], [5.38, 2.106, 16.189], [2.53, 3.155, 15.848], [3.672, 8.995, 23.714], [1.937, 9.92, 19.467], [7.058, 5.009, 20.075], [1.92, 6.228, 21.946], [7.169, 6.554, 23.758], [3.364, 9.013, 18.153], [7.168, 5.113, 22.233], [1.919, 3.7, 21.752], [1.674, 5.753, 14.765], [5.421, 3.697, 21.75], [3.668, 10.363, 22.238], [8.854, 0.865, 18.11], [8.918, 8.948, 21.752], [1.134, 4.588, 16.274], [0.17, 6.554, 23.761], [5.417, 0.976, 21.949], [7.169, 1.305, 23.759], [8.173, 1.951, 15.508], [2.008, 3.419, 19.32], [0.034, 10.101, 20.158], [8.917, 2.451, 23.334], [3.67, 3.746, 23.708], [1.81, 7.291, 19.195], [1.92, 7.699, 23.338], [1.919, 0.978, 21.948], [0.168, 1.306, 23.761], [3.67, 6.552, 23.759], [3.937, 2.83, 18.626], [0.64, 6.602, 16.94], [3.682, 4.97, 20.122], [0.168, 10.365, 22.237], [3.669, 5.113, 22.232], [10.414, 6.428, 18.794], [0.802, 9.516, 17.736], [5.439, 3.706, 19.639], [2.03, 8.331, 16.692], [0.489, 3.386, 17.923], [8.809, 5.301, 18.008], [6.834, 2.606, 18.694], [5.419, 7.7, 23.334], [1.918, 2.451, 23.336], [0.168, 8.996, 23.712], [7.157, 6.254, 18.507], [3.768, 7.004, 16.689], [7.136, 10.077, 20.045], [8.918, 0.975, 21.946], [4.258, 3.659, 16.64], [5.417, 8.948, 21.75], [8.879, 9.634, 19.211], [5.022, 5.101, 15.356], [5.419, 6.225, 21.944], [1.725, 1.405, 19.085], [7.166, 8.997, 23.709], [6.845, 9.863, 15.292], [7.168, 3.748, 23.71], [5.439, 7.455, 19.176], [0.166, 3.747, 23.708], [0.168, 5.115, 22.234], [8.919, 7.7, 23.337], [8.919, 6.227, 21.946], [5.859, 10.324, 17.689], [7.046, 1.341, 17.166], [5.407, 5.044, 18.048], [9.48, 2.392, 14.49], [1.879, 0.69, 13.312], [3.772, 10.425, 20.182], [7.585, 8.477, 15.784], [2.612, 4.884, 17.811], [0.443, 1.215, 17.127], [10.081, 3.832, 15.159], [4.595, 0.023, 15.456], [8.979, 3.41, 19.364], [5.692, 5.81, 12.757], [0.022, 8.801, 12.815], [1.455, 4.415, 12.512], [2.509, 9.561, 15.283], [8.469, 8.893, 17.114], [4.187, 8.693, 12.611], [8.75, 7.557, 19.227], [0.184, 1.26, 14.803], [6.503, 7.1, 16.526]]}, "structure_after_r2SCAN": {"cell_angstrom": [10.5, 10.5, 29.0], "elements": "O O O O O O Si O Si Si Si O O O O O Si Si Si O O O O O O Si Si Si O O O Si O O O O Si O O O O Si O O O O Si Si O O Si Si O O Si O O O O O Si Si Si Si O O O Si O O O Si O O Hf O O Hf Hf Hf O O O Hf O O O O Hf O O O Hf O O Hf O O O O Hf O Hf O O Hf O O O O O O Hf Hf Hf O Hf Hf O O O Hf Hf O Hf O O O Hf O Hf O O O O O O O O Hf Hf O O Hf O V Ca O V O Ca O Ca Ca Ca O O O O Ca O O O", "tags": "0100011001001011101011011001110111101000011011110111000011000001101010102222111211211221221221212221112212222111221111111222111212112121212222111111111111111111111", "positions_angstrom": [[2.609, 7.785, 8.274], [7.254, 4.766, 11.657], [5.663, 5.964, 8.491], [4.306, 8.141, 6.326], [8.296, 1.01, 6.163], [5.284, 7.924, 14.311], [9.355, 2.371, 11.046], [8.242, 5.737, 7.486], [5.286, 4.387, 8.425], [1.418, 6.032, 13.157], [10.488, 8.053, 6.44], [6.395, 3.799, 7.416], [3.16, 2.487, 11.791], [2.153, 3.563, 5.706], [5.554, 3.63, 9.82], [1.34, 9.858, 9.218], [2.854, 4.131, 11.498], [8.825, 5.439, 6.0], [1.27, 8.271, 9.017], [3.838, 4.085, 7.763], [4.971, 0.775, 10.493], [2.458, 9.741, 11.719], [0.274, 1.742, 5.996], [7.829, 2.398, 10.554], [5.919, 7.781, 11.462], [6.728, 1.001, 6.493], [0.624, 3.317, 6.24], [5.234, 6.995, 15.591], [7.796, 7.119, 9.682], [10.109, 0.927, 10.761], [6.477, 1.127, 8.121], [5.876, 0.116, 9.287], [10.335, 6.507, 13.017], [7.032, 9.704, 10.028], [5.815, 2.618, 12.18], [6.797, 8.0, 7.51], [1.045, 3.4, 9.307], [1.538, 8.068, 5.922], [9.853, 0.628, 8.19], [2.889, 5.972, 6.251], [6.051, 10.086, 6.069], [1.496, 8.501, 11.832], [1.524, 1.853, 9.252], [4.785, 4.361, 5.346], [4.358, 0.638, 13.132], [2.223, 4.255, 9.988], [4.594, 1.629, 11.858], [0.448, 0.663, 9.367], [9.567, 6.902, 5.702], [10.228, 3.484, 10.266], [7.26, 8.226, 10.738], [9.545, 7.933, 12.983], [9.976, 4.324, 5.67], [4.895, 9.647, 8.391], [7.15, 6.618, 8.303], [6.222, 2.207, 5.509], [0.99, 7.724, 10.504], [2.314, 7.3, 12.585], [7.487, 4.775, 5.237], [0.604, 3.731, 7.794], [3.409, 4.463, 6.229], [5.507, 8.925, 7.072], [6.265, 3.812, 5.795], [6.654, 3.462, 11.037], [4.071, 5.046, 11.815], [0.049, 7.833, 8.092], [9.406, 2.598, 12.678], [2.859, 7.511, 6.691], [8.83, 8.125, 14.455], [9.984, 9.557, 6.091], [8.462, 8.251, 11.864], [9.77, 0.587, 6.584], [9.137, 4.053, 21.627], [2.144, 9.304, 21.634], [7.387, 10.717, 22.113], [3.887, 1.658, 23.641], [0.556, 5.251, 19.91], [5.497, 9.779, 19.259], [3.826, 6.825, 18.618], [5.639, 2.805, 23.215], [5.562, 2.406, 16.11], [2.71, 3.421, 15.802], [3.892, 9.349, 23.592], [2.154, 10.282, 19.354], [7.276, 5.359, 19.954], [2.14, 6.582, 21.825], [7.39, 6.908, 23.637], [3.58, 9.362, 18.047], [7.389, 5.467, 22.111], [2.14, 4.054, 21.63], [1.951, 5.984, 14.662], [5.642, 4.051, 21.628], [3.888, 10.717, 22.116], [9.055, 1.195, 18.014], [9.139, 9.302, 21.631], [1.331, 4.888, 16.169], [0.39, 6.908, 23.639], [5.638, 1.33, 21.827], [7.389, 1.659, 23.637], [8.34, 2.284, 15.434], [2.217, 3.778, 19.22], [0.254, 10.452, 20.045], [9.138, 2.805, 23.212], [3.89, 4.1, 23.586], [2.022, 7.625, 19.02], [2.141, 8.053, 23.217], [2.139, 1.332, 21.826], [0.388, 1.66, 23.639], [3.891, 6.906, 23.637], [4.146, 3.171, 18.533], [0.833, 6.918, 16.811], [3.895, 5.314, 20.008], [0.389, 10.718, 22.115], [3.889, 5.467, 22.111], [10.605, 6.758, 18.664], [1.0, 9.862, 17.64], [5.656, 4.057, 19.522], [2.212, 8.639, 16.623], [0.681, 3.737, 17.844], [9.017, 5.642, 17.884], [7.041, 2.943, 18.593], [5.64, 8.054, 23.213], [2.139, 2.804, 23.215], [0.388, 9.35, 23.59], [7.366, 6.598, 18.378], [3.971, 7.333, 16.584], [7.346, 10.421, 19.929], [9.139, 1.329, 21.824], [4.448, 3.961, 16.536], [5.637, 9.302, 21.628], [9.095, 9.97, 19.11], [5.201, 5.413, 15.25], [5.64, 6.579, 21.822], [1.945, 1.764, 18.982], [7.387, 9.35, 23.587], [7.03, 10.162, 15.154], [7.389, 4.101, 23.589], [5.661, 7.792, 19.054], [0.386, 4.101, 23.586], [0.389, 5.469, 22.112], [9.14, 8.054, 23.216], [9.14, 6.581, 21.825], [6.074, 10.626, 17.563], [7.237, 1.667, 17.081], [5.611, 5.374, 17.932], [9.652, 2.656, 14.41], [1.958, 0.728, 13.281], [3.996, 10.774, 20.066], [7.764, 8.787, 15.666], [2.829, 5.213, 17.693], [0.644, 1.56, 17.044], [10.302, 4.099, 15.035], [4.777, 0.296, 15.376], [9.178, 3.75, 19.266], [5.781, 5.886, 12.746], [0.259, 9.016, 12.799], [1.583, 4.581, 12.465], [2.651, 9.85, 15.196], [8.644, 9.21, 17.002], [4.389, 8.897, 12.47], [8.96, 7.893, 19.108], [0.323, 1.498, 14.741], [6.689, 7.407, 16.41]]}, "run_times": ["melt and quench of 2 cells with the learned potential PET-MAD, 64 runs (163 atoms): 2,409 to 5,309 s each on 4 vCPUs (AMD EPYC, Intel Xeon).", "r²SCAN relaxation, 127 runs (163 atoms): 123 to 1,104 s each on 16 vCPUs (AMD EPYC, Intel Xeon).", "HSE06 single point, 4 runs (163 atoms): 705 to 958 s each on 16 vCPUs (AMD EPYC, Intel Xeon)."]}